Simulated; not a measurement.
{"series": "Guests making the same hops into vacancies of amorphous Ta₃₆Si₁₄N₅₀, in which only the guest changes", "guest": "Sn", "host": "amorphous Ta₃₆Si₁₄N₅₀", "what": "One Sn atom on a site of Ta, hopping into a vacancy of that site's element beside it. A real glass needn't diffuse by vacancies, which can close up, above all when it's warm.", "method": "Plane-wave PAW DFT in our DFT code, in neutral cells at the host's own lattice, with a Gaussian smearing of 0.1 eV and no vibrational terms. r²SCAN relaxed the atoms to about 0.025 eV/Å, and ran climbing-image elastic bands to 0.06, at the one k-point (¼, ¼, ¼) and without the program's default test that a top has only one unstable direction. Its energies are single points with a search for lower electronic states, on a shifted 2×2×2 mesh, with a smooth cutoff centred on 510 eV, and are extrapolated to no smearing. PBEsol and RPBE have the same structures, scaled to the host's volume in that functional, with no relaxation or search of their own, so a very low barrier can come out negative. They start from r²SCAN's state, or for a foreign guest from V to Ni afresh, with a moment on it.", "search": "The learned potential PET-MAD-S 1.6 tried 24 random vacancies, each with up to three of its nearest like atoms. 20 stayed open at both ends of a hop with a barrier, and each took its easiest such hop. r²SCAN ran 12 of them for the host's own atom, and these are among those that it confirmed. So they aren't a fair sample of all its sites, and probably favour that atom over a guest. A guest starts from that atom's band. The potential also relaxed three bowed paths for it, and r²SCAN ran the lowest that went another way, if that was about as low. Other neighbours' hops, and the vacancy's way back round the guest, weren't tried.", "definitions": "The substitution energy is that of exchanging a host atom for the guest, with both elements as reservoirs. It and the binding count from any lower state to which the host relaxed once its atom was put back (host_settled_by_eV). A vacancy's formation energy is against its own element too. The binding is positive where the guest makes the vacancy cheaper to form. The barrier is the path's top over its start. The activation over the host's own atom is the guest's barrier, less that atom's on the same hop and less the binding. An element's reference is its crystal, relaxed in each functional: white (β) Sn; body-centred cubic Ta. A rate is (kT/h) exp(−barrier/kT), with that prefactor assumed, for a guest that is already at the start. It ignores the hop back, and so is no rate of diffusion. Neighbours lie within 0.45 Å of the sum of the two covalent radii. Charges and volumes are Bader's, and are null where the program warned of unstable basins at or beside the guest, and for Be, whose charges proved erratic. Moments are Hirshfeld's, and in a host that is otherwise no magnet a small one on the cell alone may be an artefact. atoms_near lists those within 3.6 Å of the guest, by their x, y and z from it in Å. band is at the one k-point, and gives each image's distance of the guest from its start in Å, and its energy in eV. Of the other bands, an unfinished one was usually stopped as too high, so its top is no saddle, and one to no well ends under 0.05 eV below its top. band's_warnings are the program's own codes. estimated_change_at_a_relaxed_volume_eV comes from the pressures and the bulk modulus, and isn't included in any value.", "lab_check": "This sort of host hasn't been checked. In metallic glasses, changes between guests in the main method's mean activation over the host's own atom missed those in measured activation energies of diffusion by 105% of their size.", "known_errors": "Sites differ, and one guest's barriers in one host scatter by a median 60% of their mean. A missed path leaves a barrier too high. Twice as many bowed paths from another seed moved 48 barriers by a mean of 0.000 eV (0.0% of their mean size). Going from the one k-point to the mesh moved 1309 barriers of voids and vacancies by a mean of 0.05 eV (5% of their mean size), and a 3×3×3 mesh then moved 16 voids' barriers by a mean of 0.02 eV (1% of their mean size). VASP's r²SCAN, on the same structures, differed from 23 barriers by a mean of 0.005 eV (0.5% of their mean size). The test of a top's order left 13 voids' barriers unchanged, 12 of them in metallic glasses. Three more, in trial cells of nitrides, gave no comparison, as the repeat found a lower start. No larger cell was tried.", "the_host": {"cells": "3 periodic cells with no surface, chosen from four or five for a low energy and no strong Bragg peak, though so small a cell can be partly ordered or demixed. Learned potentials quenched them from the melt (NEP89, under 1 GPa, at about 500 K/ps; PET-MAD-S 1.6 at about 200 K/ps), with springs to keep hot anions from pairing. The learned PET-MAD-S 1.6 annealed each briefly and kept whichever of 320 or more local disturbances, swaps of unlike atoms among them, lowered it, and r²SCAN relaxed it to about zero stress. Such a glass can still settle further, and a deposited film can be more porous, less pure or crystalline.", "atoms_in_a_cell": {"N": 56, "Si": 16, "Ta": 40}, "in_r²SCAN_without_spin": {"density_g_cm3": 10.23, "one_cell's_rough_bulk_modulus_GPa": 190, "states_at_the_Fermi_level_per_eV_and_atom": 0.2}}, "over_the_hops": {"on_Ta_sites": {"substitution_energy_eV": {"count": 1, "mean": {"r²SCAN": 3.13, "PBEsol": 3.24, "RPBE": 3.07}, "methods'_agreement_beyond_0.05_eV": {"on_each_member's_sign": {"agree": 1, "disagree": 0}}}, "activation_over_the_host's_own_atom_eV": {"count": 1, "mean": {"r²SCAN": -1.56, "PBEsol": -1.59, "RPBE": -1.49}, "methods'_agreement_beyond_0.05_eV": {"on_each_member's_sign": {"agree": 1, "disagree": 0}}}}}, "hops": [{"hop": 1, "cell": 2, "between_sites_of": "Ta", "doubts": ["Some of these results are doubtful; see the notes after them."], "substitution_energy_eV": {"r²SCAN": 3.13, "PBEsol": 3.24, "RPBE": 3.07}, "activation_over_the_host's_own_atom_eV": {"r²SCAN": -1.56, "PBEsol": -1.59, "RPBE": -1.49}, "barrier_of_the_host's_own_atom_eV": {"r²SCAN": 1.01, "PBEsol": 0.99, "RPBE": 1.01}, "vacancy's_formation_energy_with_no_guest_eV": {"r²SCAN": 2.25, "PBEsol": 2.56, "RPBE": 1.8}, "host_settled_by_eV": {"r²SCAN": 0.38}, "in_r²SCAN": {"with_no_vacancy": {"distance_from_the_site_Å": 0.2, "neighbours": {"N": {"count": 4, "shortest_Å": 2.15, "mean_Å": 2.22}, "Ta": {"count": 8, "shortest_Å": 2.73, "mean_Å": 3.14}}, "charge_e": 1.16, "volume_Å³": 14.8, "moment_μB": 0.0}, "at_the_start": {"neighbours": {"N": {"count": 3, "shortest_Å": 2.16, "mean_Å": 2.16}, "Ta": {"count": 6, "shortest_Å": 2.78, "mean_Å": 3.25}}, "charge_e": 1.37, "volume_Å³": 15.8, "moment_μB": 0.0, "atoms_near": "N 1.19 -1.60 0.82; N -1.52 0.94 1.21; N -1.29 -1.23 -1.23; N -0.89 1.52 -2.09; Ta 1.95 1.92 0.51; N 1.11 -0.74 -2.63; Si 0.30 -3.01 0.58; Ta 2.68 -0.62 1.45; N 1.57 0.67 2.61; N 0.23 3.00 0.82; Si -1.49 2.70 1.00; N -1.08 -2.68 1.55; Ta 2.54 0.59 -2.00; Ta -2.40 0.27 -2.35; Ta -3.34 0.47 0.66; N 1.87 2.49 -1.50; Ta -0.30 -2.06 -2.86"}, "at_the_top": {"neighbours": {"N": {"count": 5, "shortest_Å": 2.05, "mean_Å": 2.13}, "Si": {"count": 2, "shortest_Å": 2.81, "mean_Å": 2.82}, "Ta": {"count": 4, "shortest_Å": 3.16, "mean_Å": 3.36}}, "charge_e": 2.13, "volume_Å³": 13.1, "moment_μB": 0.0, "atoms_near": "N 1.44 -0.88 -1.17; N -1.35 1.51 -0.43; N -0.45 0.33 2.06; N -0.76 -2.00 -0.34; N 1.73 1.20 0.67; Si 0.64 -2.36 -1.39; Si 0.95 1.33 2.30; Ta -2.49 0.78 1.78; Ta 3.17 -0.04 -0.73; N -2.47 -1.33 1.90; Ta -3.11 1.00 -1.23; N -1.18 -0.78 -3.22; Ta 2.14 2.46 -1.36; Ta -2.95 -2.01 -0.01; Si -1.28 3.23 -0.89"}, "moving_most_across_the_top": "Si, 5.1 Å from the guest", "at_the_end": {"neighbours": {"N": {"count": 5, "shortest_Å": 2.05, "mean_Å": 2.13}, "Si": {"count": 2, "shortest_Å": 2.81, "mean_Å": 2.82}, "Ta": {"count": 4, "shortest_Å": 3.16, "mean_Å": 3.36}}, "charge_e": 2.13, "volume_Å³": 13.1, "moment_μB": 0.0}, "jump_Å": 2.0, "neighbours_left_behind": 4, "other_atoms_that_moved_over_1_Å": [], "band": [[0.0, 0.0], [0.3, 0.18], [0.7, -0.17], [0.7, -0.43], [1.0, -0.71], [1.5, -0.72], [1.6, -0.13], [2.0, 0.03], [2.0, 0.31]], "band's_warnings": ["barrier_unreliable", "neb_end_point"], "moved_with_spin": false, "rise_in_the_cell's_pressure_from_start_to_top_GPa": 0.2, "estimated_change_at_a_relaxed_volume_eV": {"barrier": 0.0}}, "notes_on_the_results": {"doubts": ["Between its ends the band dips 0.7 eV below both, so the barrier isn't that of leaving the lowest state on the way.", "The end lies under 0.05 eV below the top, on the band or in the single points, so the guest may fall straight back.", "The host settled by 0.4 eV around this guest, so its cell is no longer quite the one that other guests met."]}}], "run_times": ["r²SCAN relaxations and elastic bands in our DFT code, for a hop into a vacancy (111 atoms): 35 s on one H200.", "searches for lower electronic states, and single points in r²SCAN, PBEsol and RPBE, in our DFT code, 3 runs (111 to 112 atoms): 42 to 115 s each on one H200.", "a search for paths on the learned potential PET-MAD-S 1.6 (111 atoms): 772 s on 4 vCPUs (AMD EPYC).", "r²SCAN relaxations and elastic bands in our DFT code, for a hop into a vacancy (111 atoms): 1,361 s on 16 vCPUs (AMD EPYC 9755).", "searches for lower electronic states, and single points in r²SCAN, PBEsol and RPBE, in our DFT code, 3 runs (111 to 112 atoms): 1,312 to 7,182 s each on 16 vCPUs (AMD EPYC 9755, Intel Xeon).", "r²SCAN relaxations in our DFT code, of a guest on the host's site (112 atoms): 477 s on 8 vCPUs (AMD EPYC).", "r²SCAN relaxation of an element's crystal in our DFT code, 2 runs (1 to 2 atoms): 11 to 33 s each on 8 vCPUs (AMD EPYC).", "PBEsol relaxation of an element's crystal in our DFT code, 2 runs (1 to 2 atoms): 8 to 26 s each on 8 vCPUs (AMD EPYC).", "RPBE relaxation of an element's crystal in our DFT code, 2 runs (1 to 2 atoms): 9 to 28 s each on 8 vCPUs (AMD EPYC).", "searches for lower electronic states, and single points in r²SCAN, PBEsol and RPBE, in our DFT code (112 atoms): 43 s on one H100."]}